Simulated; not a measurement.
{"property": "adsorption energy", "adsorbate": "WF6", "adsorbate_name": "tungsten hexafluoride", "adsorbate_formula": "F6W", "surface": "bare Nb(110)", "series": ["Adsorption of WF6 on the close-packed faces of bare metals, changing the metal"], "definition": "The energy of the slab with one adsorbate, less those of the relaxed clean slab and the free adsorbate, so that a negative one means binding. It has no zero-point, thermal or spin–orbit term.", "method": "Plane-wave PAW DFT, with a dipole correction and Gaussian smearing of 0.2 eV, extrapolated to none. r²SCAN+rVV10 relaxed the slabs at a cutoff of 570 eV with a Γ-centred 3×3 mesh. rev-vdW-DF2 and vdW-DF2 each relaxed the lowest structure and its references again, with no search of its own (so a looser form may be lower in it) and with the slab scaled to its own lattice, at 510 eV (570 for vdW-DF2). The free adsorbate is in a box, at Γ with 0.01 eV of smearing. The DFT code's cutoffs are the middle of a smooth edge, and its single points have its search for lower electronic states. The slab's runs have no spin, and that with the adsorbate was tested for a magnetic state.", "slab": "The slab was cut from the bulk crystal, with 4 atomic layers. The lowest 2 are held at the bulk's places. Its cell has 64 Nb, and one adsorbate on one side, which is 0.81 per nm².", "search": "The learned potential PET-MAD with D3 and another learned potential proposed poses from 240 starts and 48 further moves. DFT took a few steps in 17 trials, and went on to relax 4. The search was for the whole molecule, and didn't look for its reactions, whose products may lie much lower. Starts were put in contact, so a barrier may lie between the gas and a structure here.", "known_errors": "Against 16 measured energies of NH₃ and small organic molecules on Cu, Ag, Au and Pt, r²SCAN+rVV10 failed our check. It missed them by 0.22 eV on average (31% of their mean), always binding too strongly, and changes between like cases by 0.22 eV (42%). The other methods' errors in the energies were 11% in rev-vdW-DF2, 34% in vdW-DF2 and 55% in RPBE (4 cases). None of those adsorbates had F or W. Against the RPA on its own structures, on Cu, Ru, Mo and TiN, r²SCAN+rVV10 bound molecules more strongly by 0.42 eV on average (44%, in 38 cases), and atoms and radicals by 0.45 eV (12%, in 17). rev-vdW-DF2 did so by 21% and 13%. In 70 random cases, two searches that were at least as thorough as this one differed by over 0.05 eV in five (by up to 1.2 eV, or about 50%), and in a sixth only one of them found a minimum with the molecule whole. So a lower structure is missed in a few per cent or more. In 25 cases, 1.3 to 2 times the area moved the energy by 0.02 eV on average (1%), and 0.19 at most. On ten metallic faces two more held layers moved CO's and O's energies by 0.06 eV on average (2%), and by 0.13 at most.", "doubts": ["Some of these results are doubtful; see the notes after them."], "adsorption_energy_eV": {"r²SCAN+rVV10": -3.16, "rev-vdW-DF2": -2.5, "vdW-DF2": null}, "why_null": {"vdW-DF2": "It didn't keep this form in that functional. It is split into F4W (bonded to the surface's Nb) and 2 × F (bonded to the surface's Nb). Within the adsorbate 2 W–F bonds opened."}, "agreement": "The 2 functionals agree on the sign. They span 0.66 eV, or 21% of r²SCAN+rVV10's value.", "lower_product_from_another_start": {"about": "So in r²SCAN+rVV10 the whole adsorbate is at best metastable. The barrier to this wasn't calculated and may be high, and other products may lie lower.", "binding": "It is split into F4W (bonded to the surface's Nb) and 2 × F (bonded to the surface's Nb). Within the adsorbate 2 W–F bonds opened.", "energy_from_the_same_zero_eV": {"r²SCAN+rVV10": -6.07, "rev-vdW-DF2": -5.15, "vdW-DF2": -5.03}}, "in_r²SCAN+rVV10": {"geometry": {"about": "A bond here is a distance within 0.4 Å of the sum of two covalent radii, or 0.3 Å with H.", "binding": "Its W is bonded to 1 Nb of the surface; 1 of its F is bonded to 1 Nb of the surface; 2 of its F are each bonded to 2 Nb of the surface.", "bonds_to_the_surface": {"adsorbate W (which had bonds to 6 F) to surface Nb": {"ang": [2.78], "bond_index_ICOBI": [0.65]}, "adsorbate F (which had bonds to 1 W) to surface Nb": {"ang": [2.12, 2.16, 2.21, 2.22, 2.23], "bond_index_ICOBI": [0.31, 0.26, 0.23, 0.22, 0.22]}}, "height_of_its_lowest_F_over_the_outermost_Nb_ang": 1.56, "its_most_changed_bonds_free_and_adsorbed_ang": {"W–F": [[1.838, 2.267], [1.838, 2.167], [1.838, 2.036], [1.838, 1.882]]}, "largest_move_in_the_slab_but_for_H_ang": {"Nb": 0.18}, "shortest_distance_to_its_periodic_images_ang": 7.94}, "parts_of_the_energy_eV": {"straining_the_slab": 0.33, "straining_the_adsorbate": 4.94, "joining_the_two_in_those_shapes": -8.43}, "rVV10's_term_within_the_whole_eV": -0.48, "bader_charges_e": {"net_on_the_adsorbate's_atoms": -1.92, "at_its_closest_bonds_before_and_after": {"adsorbate W (which had bonds to 6 F)": [3.51, 2.23], "adsorbate F (which had bonds to 1 W)": [-0.58, -0.73], "surface Nb": [-0.11, 0.34]}}, "dipole_of_the_free_adsorbate_debye": 0.0, "work_function_clean_and_covered_eV": [4.67, 5.25], "d_band_centre_of_the_clean_site_from_the_fermi_level_eV": {"Nb": 0.98}, "structure": {"about": "In Å, from the slab's nearest atom, with z along the outward normal.", "cell_ang": [[11.411, 0.0, 0.0], [-3.804, 10.758, 0.0], [0.0, 0.0, 28.0]], "adsorbate": ["W 1.65 -0.31 2.40", "F -0.06 0.72 1.99", "F 3.46 -0.46 2.88", "F 2.45 1.56 1.65", "F 2.49 -2.21 1.50", "F 1.44 0.88 3.85", "F 0.86 -1.73 3.28"], "nearest_atoms_of_the_slab": ["Nb 0.00 0.00 0.00", "Nb 0.97 -2.57 0.00", "Nb 1.96 2.87 -0.05", "Nb 4.02 -2.71 -0.04", "Nb 3.00 0.15 0.02", "Nb -1.00 2.84 -0.06", "Nb 4.88 2.80 -0.09", "Nb -2.90 0.10 -0.08", "Nb 1.96 -5.36 -0.11", "Nb 5.88 0.02 -0.08"]}}, "as_the_other_functionals_relaxed_it": {"rev-vdW-DF2": {"lattice_longer_by_percent": 0.0, "bond_from_its_W_to_Nb_ang": 2.83}}, "orbital_levels_from_the_vacuum_eV": {"about": "An empty level within 1.2 eV of the vacuum is left out.", "r²SCAN+rVV10": {"free_adsorbate": {"highest_filled": -11.17, "lowest_empty": -5.23}}}, "notes_on_the_results": {"doubts": ["It counts as whole, but has 1 W–F bond stretched by over 18%, and so has gone part of the way to a reaction."]}, "runs_below": "They are those on the slab with its adsorbate, and any that ran out of memory. The references' had like inputs, and are left out with their warnings. The first steps were stopped after six on purpose, which the DFT code can call a failure.", "run_times": ["relaxations with a learned potential, and not DFT (71 atoms): 8 s on one shared H100.", "search for poses with the learned potential PET-MAD-S 1.6.0 and D3 (71 atoms): 938 s on 16 vCPUs (AMD EPYC).", "r²SCAN+rVV10 first steps from several poses in the DFT code, 5 runs (71 atoms): 1,311 to 5,118 s each on 8 vCPUs (AMD EPYC, Intel Xeon).", "r²SCAN+rVV10 relaxation, 3 runs (71 atoms): 395 to 2,406 s each on 8 vCPUs (AMD EPYC, Intel Xeon).", "r²SCAN+rVV10 single point, 2 runs (71 atoms): 603 to 1,525 s each on 16 vCPUs (AMD EPYC, Intel Xeon).", "rev-vdW-DF2 relaxation, 2 runs (71 atoms): 319 to 603 s each on 8 vCPUs (AMD EPYC, Intel Xeon).", "rev-vdW-DF2 single point, 2 runs (71 atoms): 51 to 68 s each on 16 vCPUs (AMD EPYC).", "run in the DFT code that needed more memory, 2 runs: 189 to 194 s each on 8 vCPUs (Intel Xeon).", "vdW-DF2 relaxation, 2 runs (71 atoms): 135 to 561 s each on 16 vCPUs (AMD EPYC, Intel Xeon).", "vdW-DF2 single point, 2 runs (71 atoms): 50 to 80 s each on 16 vCPUs (AMD EPYC)."]}